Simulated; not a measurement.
{"formula": "K4Br2ClF", "space_group": "Imma", "property": "refractive index and optical absorption", "method": {"name": "r²SCAN+rVV10 by independent particles, moved to HSE06's gap, without excitons, local fields, phonons or spin–orbit coupling", "program": "dft", "known_error": "In our tests on 54 crystals with direct gaps over 1.2 eV, it missed the refractive index measured below the gap by 3% on average, while Abbe numbers were about a quarter too high, and absorption near the edge was often only half the measured."}, "notes": ["The onsets rest on HSE06's gap, which is too narrow in such halides, and leave out excitons, which lower a real edge and so take back part of that error. In our tests on five, that gap lay from 1.5 eV under the measured edge of absorption to 0.3 above it.", "The remaining notes are on the crystal's structure and ground state.", "The gap of a halide in r²SCAN+rVV10 is typically 25 to 35% too narrow, by our tests."], "caution": "Some of these results are doubtful; see the notes after them.", "values": {"refractive_index_at_long_wavelengths": 1.57, "electronic_permittivity": 2.46, "refractive_index_at_589_nm": 1.59, "refractive_index_at_589_nm_by_polarisation": {"along a": 1.58, "along b": 1.59, "along c": 1.59}, "birefringence_at_long_wavelengths": 0.007, "birefringence_at_589_nm": 0.008, "abbe_number": 45, "onset_of_direct_absorption_at_1_per_μm_eV": 5.64, "onset_above_band_gap_eV": 0.18, "onset_of_direct_absorption_at_10_per_μm_eV": 7.16, "direct_absorption_at_589_nm_per_μm": 0, "efficiency_of_an_ideal_solar_cell_0.5_μm_thick_by_direct_absorption_percent": 0.0}, "structure": {"cell": {"a": 8.723, "b": 8.748, "c": 12.318}, "sites": [["K", "8h", 0, 0.0307, 0.7461], ["K", "8i", 0.2418, 0.25, 0.5214], ["Br", "4a", 0, 0, 0], ["Br", "4c", 0.25, 0.25, 0.25], ["Cl", "4b", 0, 0, 0.5], ["F", "4d", 0.25, 0.25, 0.75]], "relaxed_in": "r²SCAN+rVV10", "starting_structure": "a calculated one from the Alexandria database"}, "ground_state": {"method": "r²SCAN+rVV10", "program": "dft", "energy_above_hull_meV_per_atom": 60, "magnetic_order": "none"}, "notes_on_the_results": {"notes": ["Every transition is moved up by 0.71 eV, which makes the least direct gap 5.45 eV, as in HSE06. That is also its band gap.", "The transition across r²SCAN+rVV10's least direct gap, at Γ, is weak: its Kane energy 2|p|²/m is 0.77 eV, as a mean over polarisations (2.3 along a, 0.00 along b and 0.00 along c). The first transition at that point whose mean Kane energy is 1 eV or more lies 0.16 eV higher.", "Some polarisation reaches 1 per μm at 5.49 eV, and at 5.79 eV all of them do, a spread of 0.29 eV. By axis, it is first reached at 5.49 eV along a, 5.79 eV along b and 5.64 eV along c.", "Up to 12 eV, the mean ε₂, smoothed by 0.1 eV, has peaks of 3.2 at 8.3 eV and 3.7 at 11.4 eV.", "Spin–orbit coupling, which is left out, narrows the band gap by 0.08 eV, and may move the onsets by as much."]}, "run_times": {"this_property": ["HSE06 single point with band energies (16 atoms, 16 k-points, bands at 3 k-points): 18 s on 16 vCPUs (Intel Xeon).", "r²SCAN+rVV10 single point with independent-particle optics (16 atoms, 48 k-points, 147 bands, k·p interpolation between the k-points): 62 s on 4 vCPUs (Intel Xeon).", "r²SCAN+rVV10 single point with independent-particle optics (16 atoms, 48 k-points, 1 k-point for the optics, 46 empty bands): 44 s on 4 vCPUs (Intel Xeon).", "Together these used 12 vCPU-minutes."]}}